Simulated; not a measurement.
{"formula": "SrAu2S2", "space_group": "I4_1/amd", "property": "lattice thermal conductivity", "of": {"temperature_K": 300}, "method": {"name": "the phonons' Boltzmann equation with three-phonon, four-phonon and isotope scattering, and wave-like tunnelling between branches, on forces from r²SCAN+rVV10", "program": "The DFT code, phono3py 4.13 and FourPhonon 1.3, with our own scripts for the force constants", "known_error": "In our test of r²SCAN near 300 K on 44 crystals that are bonded in three dimensions, it lay typically 13% above single crystals' measured values and 50% above polycrystals', and one in ten was off by a factor of 2."}, "notes": ["The crystal is taken as perfectly ordered, and any mixing of its elements on one kind of site, as in a solid solution, would usually lower the conductivity, and greatly if their masses differ widely.", "The conductivity is a mean over directions, for the perfect lattice as it is at 0 K, whether or not that survives to this temperature.", "The force constants were fitted to the forces in 82 randomly displaced supercells, with Born charges found by perturbation theory with r²SCAN.", "The strongest bonds set the cubic forces' share, which says little of a loosely held atom.", "The carriers' medians are weighted by the heat that each mode carries, and that of the free path needn't be the product of the other two. These medians follow whichever modes still carry the heat, so more scattering can raise them.", "Branches are counted from the lowest at each wavevector.", "The phonons' mesh has 810 wavevectors, and a listed mode's share of the heat is that of all its equivalent wavevectors together. The modes nearest Γ also stand for the longer waves that the mesh misses, so their shares, and those of the lowest frequencies, depend on the mesh. The four-phonon rates are sampled at random, so the lifetime and share of a mode that is scattered mostly that way can be far off.", "Tunnelling between branches is in the conductivity, and is left out of the shares of the heat and of the medians.", "Wavevectors q are in the reciprocal axes of the conventional cell.", "The values leave out spin–orbit coupling.", "The remaining notes are on the crystal's structure and ground state.", "The gap in r²SCAN+rVV10 is typically 20 to 30% too narrow, by our tests.", "With spin–orbit coupling a gap in r²SCAN+rVV10 is usually too narrow, so it needn't be nearer the real one than the gap without."], "structure": {"origin_choice": 2, "cell": {"a": 6.139, "c": 12.59}, "sites": [["Sr", "4a", 0, 0.75, 0.125], ["Au", "8d", 0, 0, 0.5], ["S", "8e", 0, 0.25, 0.1123]], "relaxed_in": "r²SCAN+rVV10", "starting_structure": "a calculated one, made by putting other elements into a structure from the Materials Project or the Crystallography Open Database and relaxing it with the learned potential PET-OMat"}, "values": {"conductivity_W_per_m_K": 1.9, "conductivity_by_axis_W_per_m_K": {"a": 2.1, "b": 2.1, "c": 1.4}, "isotopically_pure_conductivity_W_per_m_K": 1.9, "conductivity_in_100_nm_grains_W_per_m_K": 1.5, "conductivity_by_axis_within_one_100_nm_grain_W_per_m_K": {"a": 1.8, "b": 1.8, "c": 1.1}, "frequency_below_which_heat_is_carried_in_100_nm_grains_cm-1": {"50%": 39, "90%": 88}, "percent_of_heat_by_the_lowest_three_branches_in_100_nm_grains": 48, "lattice_thermal_diffusivity_mm2_per_s": 1.2, "isochoric_heat_capacity_MJ_per_m3_K": 1.63, "heat_carriers": {"median_free_path_nm": 11, "median_speed_km_per_s": 1.1, "median_lifetime_ps": 12, "percent_of_heat_capacity_that_carries_half_the_heat": 4.5}, "frequency_below_which_heat_is_carried_cm-1": {"50%": 35, "90%": 85}, "percent_of_heat_by_frequency_cm-1": {"0 to 10": 11, "10 to 20": 11, "20 to 30": 19, "30 to 40": 19, "40 to 50": 10, "50 to 60": 5, "60 to 70": 8, "70 to 80": 6, "80 to 90": 6, "90 to 100": 4, "over 100": 3}, "percent_of_heat_by_branch": {"1": 25, "2": 16, "3": 16, "4": 5, "5": 2, "6": 3, "7 to 30": 34}, "modes_that_carry_the_most_heat": [{"branch": 1, "at": "q = (1/9, 0, 0)", "equivalent_wavevectors": 4, "frequency_cm-1": 6, "speed_km_per_s": 0.98, "lifetime_ps": 390, "percent_of_heat": 3.6}, {"branch": 1, "at": "q = (1/9, 0, 1/5)", "equivalent_wavevectors": 8, "frequency_cm-1": 9, "speed_km_per_s": 1.1, "lifetime_ps": 130, "percent_of_heat": 2.5}, {"branch": 3, "at": "q = (1/9, 0, 1/5)", "equivalent_wavevectors": 8, "frequency_cm-1": 24, "speed_km_per_s": 2.8, "lifetime_ps": 17, "percent_of_heat": 2.1}, {"branch": 3, "at": "q = (1/9, 1/9, 1/5)", "equivalent_wavevectors": 8, "frequency_cm-1": 26, "speed_km_per_s": 2.4, "lifetime_ps": 23, "percent_of_heat": 1.9}, {"branch": 2, "at": "q = (1/9, 0, 0)", "equivalent_wavevectors": 4, "frequency_cm-1": 7, "speed_km_per_s": 1.3, "lifetime_ps": 120, "percent_of_heat": 1.8}, {"branch": 3, "at": "q = (1/9, 0, 0)", "equivalent_wavevectors": 4, "frequency_cm-1": 18, "speed_km_per_s": 2.7, "lifetime_ps": 21, "percent_of_heat": 1.5}, {"branch": 3, "at": "q = (1/9, 1/9, 0)", "equivalent_wavevectors": 4, "frequency_cm-1": 21, "speed_km_per_s": 2.2, "lifetime_ps": 36, "percent_of_heat": 1.4}, {"branch": 3, "at": "q = (2/9, 1/9, 1/5)", "equivalent_wavevectors": 16, "frequency_cm-1": 34, "speed_km_per_s": 1.6, "lifetime_ps": 19, "percent_of_heat": 1.1}], "heat_capacity_weighted_anharmonic_linewidth_percent_of_frequency": 2.4, "cubic_forces_at_classical_thermal_displacements_percent_of_harmonic": 24, "four_phonon_percent_of_heat_carrying_phonons_scattering": 25, "tunnelling_percent_of_conductivity": 8}, "ground_state": {"method": "r²SCAN+rVV10", "program": "dft", "energy_above_hull_meV_per_atom": 6, "magnetic_order": "none"}, "notes_on_the_results": {"notes": ["The conductivity would be 41% higher without four-phonon scattering, and 1% lower in the relaxation-time approximation.", "Our own correction for the longest sound waves, which phono3py's mesh samples poorly, gives 8% of the conductivity.", "The grains' walls are taken to scatter every phonon. The conductivity in grains includes 0.14 W/(m K) of tunnelling, which was calculated again with the walls' scattering added to the modes' widths. The values by axis within one grain include tunnelling.", "Tunnelling isn't calculated again for the mean values without four-phonon scattering and with one isotope of each element, but is held at 0.14 W/(m K).", "By the fitted force constants, the lowest optical mode at Γ is 36 cm⁻¹, moving the atoms mostly perpendicular to c, with 81% of its kinetic energy on Au and 14% on Sr; and the lowest mode of the waves that double the cell, at the zone-boundary point q = (0, 0, 1), is 20 cm⁻¹, moving the atoms mostly perpendicular to c, with 43% of its kinetic energy on Au, 39% on Sr and 18% on S. Under 40 cm⁻¹ the fit can be off by tens of cm⁻¹, and can hide a weak instability. A mode can be low because its atoms are heavy, so these shares needn't show which atom is held most loosely.", "A separate calculation of its harmonic spectrum, by frozen waves, found no imaginary mode at its own wavevectors."]}, "run_times": {"this_property": ["Drawing of randomly displaced supercells: 1 s on 4 vCPUs (AMD EPYC).", "r²SCAN+rVV10 single point, 86 runs: from 7 s (30 atoms, 12 k-points) to 26 s (50 atoms, 16 k-points) on 16 vCPUs, summing to 20 min.", "r²SCAN DFPT permittivity and Born charges with their ground state (10 atoms, 75 k-points, further k-points of its own for the field's response): 30 s on 16 vCPUs (AMD EPYC).", "phono3py and FourPhonon, phonon Boltzmann transport with three-phonon scattering and randomly sampled four-phonon processes, after a fit of force constants to given forces (10 atoms, 810 three-phonon q-points): 2.5 min on 16 vCPUs (AMD EPYC).", "Together these used 6.1 vCPU-hours."]}}